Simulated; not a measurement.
{"material": "GaN/AlN on Al₀.₈₇₅Ga₀.₁₂₅N(0001)", "family": "junctions of wurtzite nitrides and oxides", "design": {"substrate": "Al0.875Ga0.125N", "face": "0001", "first": "GaN", "second": "AlN"}, "junction": "GaN/AlN on Al₀.₈₇₅Ga₀.₁₂₅N(0001)", "substrate": "Al0.875Ga0.125N", "face": "0001", "method": "VASP. Each layer is strained to the substrate's lattice and relaxed in r²SCAN+rVV10. Its band edges are HSE06's, plus the shift that spin–orbit coupling gives the valence edge in r²SCAN. A superlattice of the two, relaxed in r²SCAN, lines them up. An alloy's conduction edge is the centre of its lowest unfolded valley.", "check_against_measurements": {"summary": "Against ten measured wurtzite junctions, all with GaN or ZnO as one side, changes in the barrier for holes were worse than predicting none. That comes from ScAlN on GaN, which missed a second-hand value (Jin et al., 2020, as quoted by Lonergan et al., 2026) by 0.79 eV. Our DFT code gives the same barrier within 0.01, and the cause is unchecked. Scandium was left out of these rules after that was seen. The other nine missed by 0.07 on average, where their measured barriers average only 0.11 and none is over 0.25, so they miss the bar too. Of four barriers for electrons, two came out at about half the measured value, and one at over twice it. Larger barriers are unchecked, and the gaps weren't scored.", "properties": {"barrier for electrons": {"bar": "missed, with only four measured junctions against the six needed, which were 0.18 eV off on barriers that average 0.33", "least_change_taken_as_resolved": "0.35 eV"}, "barrier for holes": {"bar": "missed, with an error in a change of 0.25 eV, or 0.09 without one junction with scandium, where predicting no change has 0.17 and the bar is half of that", "least_change_taken_as_resolved": "0.35 eV"}}, "failed": {"barrier for holes, counting one junction with scandium, which was then left out of the family": "an error in a change of 0.25 eV, against a bar of 0.09 and 0.17 for predicting no change"}}, "limits": "The atoms are at rest and the interfaces abrupt. Each layer is taken as coherent and uniform, whether or not it could be grown so. This method's gaps are mostly too small, by up to about 0.3 eV in cubic III–V compounds, 0.5 in cubic II–VI ones and 0.9 in ZnO, so it can close a narrow gap that is really open. On this polar face the layers' polarisation gives them fields. The barriers are the steps at the interfaces, without those.", "definition": "A barrier is the step in energy that a carrier meets in passing from the first layer into the second, as the mean of the superlattice's two interfaces. For electrons it is the second layer's conduction edge less the first's, and for holes the first layer's valence edge less the second's.", "barriers_eV": {"HSE06": {"electrons": 1.402, "holes": 0.845}, "HSE06 with spin–orbit coupling": {"electrons": 1.402, "holes": 0.846}}, "alignment_as_calculated": "of type I, with both carriers in the first layer", "fields_along_0001_in_the_superlattices_layers_MV_per_cm": [-5.2, 6.0], "first_layer": {"material": "GaN", "cell": "four atoms", "unstrained_a_by_Vegards_law_A": 3.182, "mean_strain_in_plane_percent": -2.2, "strain_along_growth_axis_percent": 1.08, "mean_tensile_stress_in_plane_GPa": -10.7, "mean_bond_lengths_A": {"Ga–N": 1.925}, "band_gap_eV": {"HSE06": 3.319, "HSE06 with spin–orbit coupling": 3.318}, "HSE06_valleys_above_conduction_edge_eV": {"Γ": [-0.0], "U": [2.0, 2.0, 2.0], "K": [2.67], "M": [3.33, 3.33, 3.33]}, "r2SCAN_splitting_of_top_two_valence_bands_eV": 0.005, "structure_before_relaxing": {"cell_A": [[3.112, 0.0, 0.0], [-1.556, 2.695, 0.0], [0.0, 0.0, 5.251]], "symbols": ["Ga", "N", "Ga", "N"], "positions_A": [[-0.0, 1.797, 1.313], [-0.0, 1.797, 3.282], [1.556, 0.898, 3.938], [1.556, 0.898, 0.656]]}, "structure_after_relaxing": {"cell_A": [[3.112, 0.0, 0.0], [-1.556, 2.695, 0.0], [0.0, 0.0, 5.237]], "symbols": ["Ga", "N", "Ga", "N"], "positions_A": [[0.0, 1.797, 1.32], [-0.0, 1.797, 3.262], [1.556, 0.898, 3.938], [1.556, 0.898, 0.644]]}}, "second_layer": {"material": "AlN", "cell": "four atoms", "unstrained_a_by_Vegards_law_A": 3.102, "mean_strain_in_plane_percent": 0.32, "strain_along_growth_axis_percent": -0.18, "mean_tensile_stress_in_plane_GPa": 1.6, "mean_bond_lengths_A": {"Al–N": 1.891}, "band_gap_eV": {"HSE06": 5.566, "HSE06 with spin–orbit coupling": 5.566}, "HSE06_valleys_above_conduction_edge_eV": {"Γ": [-0.0], "U": [0.72, 0.72, 0.72], "K": [0.78], "M": [1.57, 1.57, 1.57]}, "r2SCAN_splitting_of_top_two_valence_bands_eV": 0.265, "structure_before_relaxing": {"cell_A": [[3.112, 0.0, 0.0], [-1.556, 2.695, 0.0], [0.0, 0.0, 4.96]], "symbols": ["Al", "N", "Al", "N"], "positions_A": [[-0.0, 1.797, 1.24], [-0.0, 1.797, 3.1], [1.556, 0.898, 3.72], [1.556, 0.898, 0.62]]}, "structure_after_relaxing": {"cell_A": [[3.112, 0.0, 0.0], [-1.556, 2.695, 0.0], [0.0, 0.0, 4.961]], "symbols": ["Al", "N", "Al", "N"], "positions_A": [[0.0, 1.797, 1.221], [-0.0, 1.797, 3.119], [1.556, 0.898, 3.702], [1.556, 0.898, 0.639]]}}, "superlattice_before_relaxing": {"cell_A": [[3.112, 0.0, 0.0], [-1.556, 2.695, 0.0], [0.0, 0.0, 30.593]], "symbols": ["Ga", "N", "Ga", "N", "Ga", "N", "Ga", "N", "Ga", "N", "Ga", "N", "Al", "N", "Al", "N", "Al", "N", "Al", "N", "Al", "N", "Al", "N"], "positions_A": [[0.0, 1.797, 1.32], [-0.0, 1.797, 3.262], [1.556, 0.898, 3.938], [1.556, 0.898, 0.644], [0.0, 1.797, 6.557], [-0.0, 1.797, 8.499], [1.556, 0.898, 9.175], [1.556, 0.898, 5.881], [0.0, 1.797, 11.794], [-0.0, 1.797, 13.736], [1.556, 0.898, 14.412], [1.556, 0.898, 11.118], [-0.0, 1.797, 16.932], [-0.0, 1.797, 18.83], [1.556, 0.898, 19.413], [1.556, 0.898, 16.35], [-0.0, 1.797, 21.893], [-0.0, 1.797, 23.791], [1.556, 0.898, 24.374], [1.556, 0.898, 21.311], [-0.0, 1.797, 26.854], [-0.0, 1.797, 28.752], [1.556, 0.898, 29.334], [1.556, 0.898, 26.271]]}, "superlattice_after_relaxing": {"cell_A": [[3.112, 0.0, 0.0], [-1.556, 2.695, 0.0], [0.0, 0.0, 30.593]], "symbols": ["Ga", "N", "Ga", "N", "Ga", "N", "Ga", "N", "Ga", "N", "Ga", "N", "Al", "N", "Al", "N", "Al", "N", "Al", "N", "Al", "N", "Al", "N"], "positions_A": [[0.0, 1.797, 1.313], [-0.0, 1.797, 3.264], [1.556, 0.898, 3.927], [1.556, 0.898, 0.639], [-0.0, 1.797, 6.542], [-0.0, 1.797, 8.495], [1.556, 0.898, 9.159], [1.556, 0.898, 5.879], [-0.0, 1.797, 11.778], [-0.0, 1.797, 13.732], [1.556, 0.898, 14.4], [1.556, 0.898, 11.113], [0.0, 1.797, 16.943], [0.0, 1.797, 18.83], [1.556, 0.898, 19.425], [1.556, 0.898, 16.359], [0.0, 1.797, 21.906], [0.0, 1.797, 23.793], [1.556, 0.898, 24.388], [1.556, 0.898, 21.311], [0.0, 1.797, 26.87], [0.0, 1.797, 28.756], [1.556, 0.898, 29.348], [1.556, 0.898, 26.275]]}, "run_times": ["r²SCAN+rVV10 relaxation of a strained layer in VASP, 2 runs (4 atoms): 127 to 134 s each on 16 vCPUs (AMD EPYC).", "r²SCAN and HSE06 levels of a strained layer in VASP, 2 runs (4 atoms): 104 to 519 s each on 16 vCPUs (AMD EPYC).", "r²SCAN levels of a strained layer, without and with spin–orbit coupling, in VASP, 2 runs (4 atoms): 40 to 98 s each on 16 vCPUs (AMD EPYC).", "r²SCAN relaxation of the superlattice in VASP (24 atoms): 368 s on 16 vCPUs (AMD EPYC)."]}